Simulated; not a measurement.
{"formula": "MgTiO3", "space_group": "R3c", "property": "band gap", "method": {"name": "HSE06, without phonons or spin–orbit coupling, but for the values that name the coupling", "program": "dft", "known_error": "In our tests on 35 oxides of early transition metals to which it gave over 4 eV, HSE06's gap was always wider than the measured one, mostly an edge of absorption, by 1.0 eV on average."}, "notes": ["HSE06's band edges were sought on its k-mesh, at points where the ground state's bands lie at or near their edges, and where its own levels pointed to a narrower gap. So a place that symmetry doesn't fix is usually taken from those bands, and is only rough.", "Coordinates of k are in the reciprocal axes of the conventional cell."], "caution": "The crystal's structure or ground state is in some doubt; see the notes after the results.", "structure": {"cell": {"a": 5.069, "c": 13.743}, "sites": [["Mg", "6a", 0, 0, 0], ["Ti", "6a", 0, 0, 0.2141], ["O", "18b", 0.0425, 0.3465, 0.2734]], "relaxed_in": "r²SCAN", "starting_structure": "a calculated one from the Materials Cloud three-dimensional crystals database, as copied in the data set Massive Atomic Diversity"}, "values": {"band_gap_eV": 5.11, "gap_type": "indirect", "valence_top_at": "near k = (0, 0, 0.31)", "conduction_bottom_at": "near k = (0.34, 0.31, 0.03)", "least_direct_gap_eV": 5.32, "least_direct_gap_at": "near k = (0.33, 0.33, 0)", "band_gap_with_spin_orbit_eV": 5.1}, "measured": ["Measured on MgTiO3 (geikielite, R-3): band gap 3.7 eV.", "Measured on MgTiO3 (R-3): band gap 3.7 eV (298 K)."], "ground_state": {"method": "r²SCAN", "program": "dft", "energy_above_hull_meV_per_atom": 21, "band_gap_eV": 3.89, "magnetic_order": "none"}, "notes_on_the_results": {"notes": ["The gap with spin–orbit coupling is HSE06's, less the 0.01 eV that the coupling takes from the gap in r²SCAN on this structure.", "The remaining notes are on the crystal's structure and ground state.", "The crystal lies 21 meV per atom above another structure of this formula, a measured one (COD 9003758) in space group R-3."]}, "run_times": {"this_property": ["HSE06 single point with band energies (10 atoms, 4×4×4 k-mesh, bands at 4 k-points): 13 s on 16 vCPUs (AMD EPYC).", "r²SCAN+SOC single point with band energies (10 atoms, 108 k-points, with a search for the band edges): 73 s on 16 vCPUs (AMD EPYC).", "Together these used 23 vCPU-minutes.", "Of these, the runs added for a study of the band edges with spin–orbit coupling used 19 vCPU-minutes."]}}